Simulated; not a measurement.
{"formula": "AuGa2", "space_group": "Fm-3m", "property": "Raman spectrum", "method": {"name": "harmonic modes at Γ, from force constants by perturbation theory in r²SCAN", "program": "The DFT code, with our own scripts for the modes and their symmetries", "known_error": "In our tests on 8 metals, half of 23 measured Raman lines were met within 2.1%, but three were 13 to 15% off."}, "notes": ["The lines' areas aren't calculated.", "The k-points can move a metal's low modes far: in our tests a denser mesh raised one by half in one metal, and made a large imaginary one real in another.", "The values leave out spin–orbit coupling."], "caution": "Some of these results are doubtful; see the notes after them.", "values": {"lines_allowed_by_symmetry": 1, "strongest_line_cm-1": 135, "strongest_line_percent_of_area": null, "strongest_line_efficiency_1e-9_per_cm_per_sr": null, "total_efficiency_1e-9_per_cm_per_sr": null, "lines": [{"frequency_cm-1": 135, "symmetry": "T2g", "kinetic_energy_and_motion": "Ga 100%"}], "optical_modes_by_where_symmetry_allows_them": {"Raman": "T2g", "infrared": "T1u"}}, "structure": {"cell": {"a": 6.099}, "sites": [["Au", "4a", 0, 0, 0], ["Ga", "8c", 0.25, 0.25, 0.25]], "relaxed_in": "r²SCAN", "starting_structure": "a measured one from the Crystallography Open Database"}, "ground_state": {"method": "r²SCAN", "program": "dft", "energy_above_hull_meV_per_atom": 0, "magnetic_order": "none"}, "notes_on_the_results": {"notes": ["In r²SCAN the crystal has no gap, so any laser would be in resonance.", "A separate calculation of its harmonic spectrum, by frozen waves, found no imaginary mode at its own wavevectors."]}, "run_times": {"this_property": ["r²SCAN DFPT Γ-point phonons with their ground state (3 atoms, 15×15×15 k-mesh): 53 s on 16 vCPUs (AMD EPYC)."]}}